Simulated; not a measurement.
{"what": "The passage of one C atom through monolayer h-BN with a single B vacancy whose 3 rim atoms are replaced by O.", "series": ["Non-metal atoms through monolayer h-BN with a single B vacancy whose 3 rim atoms are replaced by O (the atom changes)", "C atoms through openings in monolayer h-BN (the opening changes)"], "method": "Plane-wave PAW DFT in VASP 6.6.1, with Gaussian smearing of 0.01 eV, and a correction of the energy for the cell's dipole. Structures, and every value that names no other method, are from r²SCAN+rVV10 on Γ alone, at its own lattice constant. Structures, paths and vibrations are on quicker settings (450 eV, coarser grids and softer datasets), and the values under energies are single points at 500 eV. At each minimum and top the next lower total moment was tried too. So was the next higher, if the free guest and the empty sheet have that much, if moments were opposed, or if the gap for turning a spin was under 1.2 eV. Where a low-lying state had two or more unpaired electrons on separate atoms, one start with those opposed was tried as well. The values of HSE06+D3(BJ), rev-vdW-DF2, RPBE+D3(0) are single points at those structures, from r²SCAN+rVV10's lowest spin state and any of another total within 0.4 eV, and not their own minima or saddles. D3 is added by the library dftd3, with no three-body term. The periodic cell is neutral, with one guest, and the sheet free-standing, with no substrate or field. Spin is collinear, with no spin–orbit coupling. Energies are static, with no zero-point or thermal terms, except where they say so.", "search": "The learned potential PET-MAD-S 1.6 proposed the structures: it dropped the atom on up to ten spots of each face (or of one, where they're alike) and put it at 16 random places in the sheet, all within 2.3 Å of the defect's middle, and relaxed 2 ways through, of which 1 had its minima relaxed in DFT. The minima and tops given here were then relaxed in r²SCAN+rVV10, with every atom free and the cell fixed, by our own optimiser. A hop's images were roughly relaxed across it, each with a spring to its proposed place, and its saddle was then converged with no spring. A saddle's order was tested only in the guest's own vibrations. The atom was also dropped into the widest channel in r²SCAN+rVV10 itself, and straight over the potential's best landing if that lay within the sheet and no other drop had reached it. The path is the lowest over all those hops, which may be joined through copies by symmetry. Hops that looked far lower than the highest weren't climbed. No path was tried on which the atom stays behind in place of one of the sheet's, or carries one away, so a lower route may exist.", "lab_check": "This kind missed its only measured barrier: r²SCAN+rVV10 gives 4.2 eV for H through flat graphene, four times the 1.0 eV that one lab infers for it (Sun et al., arXiv:1912.09220), perhaps of another process. H's binding to graphene is within 3% of a value inferred from its lifetime on graphite, and Si's bond in graphene's vacancy within 4% of its imaged length. Six of seven observed sites or moments are right. The exception is H on h-BN, which is seen on B in a thin film, and here rests unbonded. Nothing is checked for the chalcogenides, or for a barrier at a defect.", "known_errors": "The search can miss a lower path or minimum. Two random cases that were searched again, harder and from another seed, gave the same within 1 meV, which is too few to say how often. The cell's size is still untested for atoms. The other functionals are at the main one's lattice constant, so part of their spread is strain. In graphene and h-BN, RPBE gains about 0.8 eV for each Å by which the sheet's bonds lengthen in all, which can be most of a low barrier, and rev-vdW-DF2 a third of that. ", "definitions": "A minimum counts if the guest has pulled none of the sheet's atoms from its place and lies within 3.1 Å of the defect's axis, or else only where no other was found. A landing is the lowest such one that an atom dropped from that side relaxed into, which can lie within the sheet, or any lower one on the paths at over 0.5 Å from the middle on that side, if the way from there has the same top. A barrier is the path's top over that landing, so it leaves out the energy to get away again afterwards. The binding energy is the free atom's and the empty sheet's, less that of the deepest minimum that counts, which needn't lie on the path. A height is over the sheet's middle plane, as that lies about the atom. ", "empty_sheet": {"cell": "O3B35N33", "lattice_constant_A": 2.498, "faces_are_alike": true, "widest_straight_channel_radius_to_the_nuclei_A": 1.54, "buckling_A": 0.01, "cell_moment_muB": 0, "gap_between_the_cells_levels_at_Γ_eV": {"r²SCAN+rVV10": 5.28, "HSE06+D3(BJ)": 5.75}, "about": "It was relaxed from the lowest form that an earlier search, in our DFT code, had found from starts near the plain cut. One whose atoms have hopped to other sites could be lower.", "largest_move_as_the_opening_relaxed_A": 0.1}, "free_atom_moment_muB": {"r²SCAN+rVV10": 2.0, "HSE06+D3(BJ)": 2.0, "rev-vdW-DF2": 2.0, "RPBE+D3(0)": 2.0}, "energies": {"barrier_from_above_eV": {"r²SCAN+rVV10": 0.92, "HSE06+D3(BJ)": 0.9, "rev-vdW-DF2": 0.8, "RPBE+D3(0)": 0.78}, "binding_energy_eV": {"r²SCAN+rVV10": 1.6, "HSE06+D3(BJ)": 1.5, "rev-vdW-DF2": 1.72, "RPBE+D3(0)": 1.73}, "top_over_the_free_atom_eV": {"r²SCAN+rVV10": -0.68, "HSE06+D3(BJ)": -0.6, "rev-vdW-DF2": -0.92, "RPBE+D3(0)": -0.95}, "deepest_minimum_over_an_adatom_on_the_perfect_sheet_eV": {"r²SCAN+rVV10": -0.53, "HSE06+D3(BJ)": -0.5, "rev-vdW-DF2": -0.57, "RPBE+D3(0)": -0.7}, "top_over_an_adatom_on_the_perfect_sheet_eV": {"r²SCAN+rVV10": 0.39, "HSE06+D3(BJ)": 0.4, "rev-vdW-DF2": 0.23, "RPBE+D3(0)": 0.08}}, "agreement": {"barrier_from_above": "The 4 functionals span 0.14 eV (15% of r²SCAN+rVV10's value), and agree on the sign.", "binding_energy": "The 4 functionals span 0.23 eV (14% of r²SCAN+rVV10's value), and agree on the sign.", "top_over_the_free_atom": "The 4 functionals span 0.35 eV (51% of r²SCAN+rVV10's value), and agree on the sign.", "note": "At the top the sheet's bonds are 0.20 Å longer in all than at the landing. By a fit across our cases, that alone lowers RPBE+D3(0)'s value by about 0.2 eV, as the sheet isn't at its own lattice constant, so the spread here isn't that of the fully relaxed methods."}, "the_guest's_vibrations_per_cm": {"about": "Harmonic, and negative where imaginary. The sheet is held still, so the top's lowest, which is taken as the one along the path, can be real. Those under about 100, or 200 for H, are within the noise.", "at_the_landing_from_above": [406, 692, 1058], "at_the_top": [191, 599, 1325]}, "what_zero_point_energy_would_add_to_the_barrier_eV": -0.01, "rates": {"about": "Passages a second of an atom at the upper landing, by harmonic transition-state theory with no tunnelling: the prefactor times exp(−barrier/kT). The prefactor has only the guest's own vibrations and zero-point energy, with the sheet held still and soft or imaginary modes taken as at least 50 cm⁻¹, so it's rough, by a factor of ten or more. It leaves out getting away on the far side, and the atom's leaving, pairing or etching the sheet by easier ways.", "at_25_C": {"log10_of_the_prefactor_per_s": 13.0, "log10_of_the_rate_per_s": {"r²SCAN+rVV10": -2.6, "HSE06+D3(BJ)": -2.2, "rev-vdW-DF2": -0.5, "RPBE+D3(0)": -0.2}, "spread_in_decades": 2.4}, "at_400_C": {"log10_of_the_prefactor_per_s": 13.0, "log10_of_the_rate_per_s": {"r²SCAN+rVV10": 6.1, "HSE06+D3(BJ)": 6.3, "rev-vdW-DF2": 7.0, "RPBE+D3(0)": 7.2}, "spread_in_decades": 1.0}}, "landing_from_above": {"height_A": 1.27, "nearest_neighbours_A": {"N": [1.37], "B": [1.51]}, "moment_in_the_guest's_paw_sphere_muB": 0.85, "guest_bader_charge_e": -0.26, "largest_move_of_a_sheet_atom_A": 1.38, "sheet_bonds_opened": ["B–N from 1.45 to 2.37 Å"], "cell_moment_muB": {"r²SCAN+rVV10": 2.0, "HSE06+D3(BJ)": 2.0, "rev-vdW-DF2": 2.0, "RPBE+D3(0)": 2.0}, "gap_between_the_cells_levels_at_Γ_eV": {"r²SCAN+rVV10": 2.24, "HSE06+D3(BJ)": 3.05}}, "top_of_the_path": {"height_A": -0.34, "nearest_neighbours_A": {"N": [1.34], "B": [1.46]}, "moment_in_the_guest's_paw_sphere_muB": 0.76, "guest_bader_charge_e": -0.21, "largest_move_of_a_sheet_atom_A": 1.52, "sheet_bonds_opened": ["B–N from 1.45 to 2.63 Å"], "cell_moment_muB": {"r²SCAN+rVV10": 2.0, "HSE06+D3(BJ)": 2.0, "rev-vdW-DF2": 2.0, "RPBE+D3(0)": 2.0}, "gap_between_the_cells_levels_at_Γ_eV": {"r²SCAN+rVV10": 1.54, "HSE06+D3(BJ)": 2.36}, "energy_of_deforming_the_sheet_alone_eV": 6.36}, "lower_minimum_with_an_atom_of_the_sheet_out_of_its_place": {"under_the_deepest_that_counts_on_the_quicker_settings_eV": 1.9, "height_A": -0.35, "from_the_axis_A": 1.55, "nearest_neighbours_A": {"O": [1.24], "B": [1.58, 1.58]}, "sheet_bonds_opened": ["B–O from 1.37 to 2.46 Å", "B–O from 1.37 to 2.46 Å"]}, "path": {"about": "From above to below, in r²SCAN+rVV10 on the quicker settings. Energies count from the landing from above, and the images' include the smearing's entropy. Images are only roughly relaxed, on springs, and can lie a few per cent over a saddle. Of two humps in a hop that mirror each other only one was climbed.", "steps": [{"minimum_eV": 0.0, "height_A": 1.27, "nearest_neighbours_A": {"N": [1.37], "B": [1.51]}}, {"hop": "climbed", "top_eV": 0.91, "images_height_A": [1.27, 1.27, 1.18, 1.02, 0.78, 0.45, 0.06, -0.34, -0.49, -0.86, -1.08, -1.21, -1.28, -1.27], "images_eV": [0.0, 0.08, 0.1, 0.32, 0.55, 0.73, 0.86, 0.91, 0.9, 0.79, 0.61, 0.41, 0.15, 0.0], "images_cell_moment_muB": [2.0, 2.0, 2.0, 2.0, 2.0, 2.0, 2.0, 2.0, 2.0, 2.0, 2.0, 2.0, 2.0, 2.0]}, {"minimum_eV": 0.0, "height_A": -1.27, "nearest_neighbours_A": {"N": [1.37], "B": [1.51]}}], "crosses_this_far_from_the_axis_A": 2.1}, "structures": {"about": "Cartesian positions in Å, from r²SCAN+rVV10, of the guest and then of 24 of the sheet's atoms about its way.", "cell": [[14.99, 0.0, 0.0], [-7.495, 12.982, 0.0], [0.0, 0.0, 14.0]], "empty": ["O 1.33 -0.77 0.00", "B -1.22 2.17 0.00", "O 0.00 1.54 0.00", "B -2.50 4.33 0.00", "N -1.25 3.61 0.00", "B 1.27 -2.14 0.00", "B 2.49 -0.03 0.00", "B 1.22 2.17 0.00", "N 2.46 1.42 0.00", "B 0.00 4.33 0.00", "N 1.25 3.61 0.00", "B 3.72 2.15 0.00", "B -5.00 0.00 0.00", "N -3.75 -0.72 0.00", "N -4.99 1.44 0.00", "B -3.75 -2.17 0.00", "N -2.50 -2.89 0.00", "B -2.49 -0.03 0.00", "O -1.33 -0.77 0.00", "B -3.72 2.15 0.00", "N -2.46 1.42 0.00", "N -3.74 3.60 0.00", "B -1.27 -2.14 0.00", "N 0.00 -2.84 0.00"], "landing_from_above": ["C -1.98 1.70 1.98", "O 1.33 -0.74 0.17", "B -0.85 2.44 1.30", "O 0.36 1.79 1.21", "B -2.46 4.29 0.43", "N -1.14 3.66 0.58", "B 1.26 -2.12 0.16", "B 2.50 -0.01 0.09", "B 1.37 2.27 0.43", "N 2.51 1.44 0.10", "B 0.05 4.36 0.15", "N 1.30 3.65 0.04", "B 3.75 2.16 -0.15", "B -5.04 -0.02 -0.16", "N -3.82 -0.76 -0.06", "N -5.04 1.42 -0.02", "B -3.78 -2.19 -0.21", "N -2.52 -2.89 -0.08", "B -2.67 -0.15 0.54", "O -1.47 -0.82 0.63", "B -3.86 2.09 0.48", "N -2.86 1.20 1.05", "N -3.73 3.55 0.44", "B -1.32 -2.15 0.24", "N -0.02 -2.82 0.18"], "top_of_the_path": ["C -1.44 1.47 -0.26", "O 1.30 -0.73 0.14", "B -0.87 2.28 0.81", "O 0.22 1.73 1.49", "B -2.45 4.28 0.32", "N -1.21 3.70 0.83", "B 1.24 -2.10 -0.08", "B 2.46 0.00 0.31", "B 1.35 2.26 0.94", "N 2.50 1.44 0.57", "B 0.05 4.41 0.72", "N 1.32 3.69 0.70", "B 3.75 2.17 0.34", "B -5.07 -0.04 -0.58", "N -3.87 -0.82 -0.79", "N -5.03 1.42 -0.52", "B -3.82 -2.24 -0.55", "N -2.54 -2.92 -0.48", "B -2.63 -0.17 -0.98", "O -1.43 -0.87 -1.04", "B -3.76 2.12 -0.51", "N -2.61 1.28 -0.89", "N -3.67 3.53 -0.09", "B -1.31 -2.18 -0.62", "N -0.02 -2.81 -0.34"]}, "run_times": ["r²SCAN+rVV10 relaxations of the perfect sheet's unit in VASP, at eight lattice constants (2 atoms): 412 s on 8 vCPUs (AMD EPYC).", "r²SCAN+rVV10 relaxation in VASP, with any trials of other spin states, 10 runs (71 to 72 atoms): 253 to 10,057 s each on 16 vCPUs (AMD EPYC, Intel Xeon).", "a search for resting places and paths, by the learned potential PET-MAD-S 1.6 (72 atoms): 737 s on 8 vCPUs (AMD EPYC).", "r²SCAN+rVV10 relaxation of one image across its path, in VASP, 53 runs (72 atoms): 584 to 4,657 s each on 16 vCPUs (AMD EPYC, Intel Xeon).", "r²SCAN+rVV10 search for a saddle in VASP, which didn't settle, 2 runs (72 atoms): 2,652 to 10,336 s each on 16 vCPUs (AMD EPYC).", "r²SCAN+rVV10 search for the lowest crossing of two spin states, in VASP, 7 runs (72 atoms): 7,096 to 18,398 s each on 16 vCPUs (AMD EPYC, Intel Xeon).", "r²SCAN+rVV10 search for a saddle in VASP, with the guest's vibrations and any trials of other spin states there, 5 runs (72 atoms): 4,692 to 15,296 s each on 16 vCPUs (AMD EPYC, Intel Xeon).", "single points in VASP, with any trials of other spin states, by r²SCAN+rVV10, rev-vdW-DF2, RPBE+D3(0), 4 runs (71 to 72 atoms): 409 to 2,668 s each on 16 vCPUs (AMD EPYC).", "single points in VASP, with any trials of other spin states, by r²SCAN+rVV10, HSE06+D3(BJ), 4 runs (71 to 72 atoms): 275 to 1,773 s each on 32 vCPUs (AMD EPYC, Intel Xeon).", "single points in VASP, with any trials of other spin states, by r²SCAN+rVV10 (71 atoms): 204 s on 16 vCPUs (AMD EPYC).", "the guest's vibrations by finite differences, in r²SCAN+rVV10, in VASP (72 atoms): 1,575 s on 16 vCPUs (AMD EPYC).", "single points in VASP, with any trials of other spin states, by r²SCAN+rVV10, rev-vdW-DF2, RPBE+D3(0) (1 atoms): 445 s on 8 vCPUs (AMD EPYC).", "single points in VASP, with any trials of other spin states, by r²SCAN+rVV10, HSE06+D3(BJ) (1 atoms): 322 s on 8 vCPUs (AMD EPYC).", "single points in VASP, with any trials of other spin states, by r²SCAN+rVV10 (1 atoms): 150 s on 8 vCPUs (AMD EPYC)."]}